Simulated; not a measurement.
{"fragment": "CNC(CH3)NC", "formula": "C4H3N2", "covered_by": "O*, 10 in the cell, or 9.9 a nm²", "face": "Rh(111)", "about": "Part of a network of reactions for the thermal atomic layer deposition of Rh on itself. The slab was cut from the crystal at rev-vdW-DF2's lattice (a = 3.811 Å), and is 6.6 Å thick, with its lowest 50% of atoms held. In rev-vdW-DF2's tests of this slab with Cl, CO and an adatom, a finer k-mesh than the energies' moved an energy of adsorption by up to 0.01 eV (0.6%), a wider cell (where the site was the same) by 0.04 eV (2.1%), and more held layers by 0.06 eV (3.0%), where the percentages are of those energies' mean size. The clean slab has no moment in rev-vdW-DF2, but r²SCAN+rVV10 has a magnetic state that is 3 meV an atom lower, which isn't used.", "method": "Plane-wave PAW DFT in our DFT code. rev-vdW-DF2 made the structures and vibrations, from starts that learned potentials proposed, and r²SCAN+rVV10, optB88-vdW and RPBE are single points on those structures. optB88-vdW is close kin to rev-vdW-DF2, so their agreement shows little. RPBE has no dispersion, so it binds large fragments too weakly, to the slab and to each other. A star marks what is adsorbed. Energies are electronic, with no zero-point energy unless they say so. PET-MAD ran with D3 dispersion. The slab is Rh64, with its lowest 32 atoms held, in a cell of 1.01 nm² by 25 Å, with a dipole correction. Its k-mesh is 2×2 shifted for structures and 3×3 shifted for energies, which are extrapolated from a Gaussian smearing of 0.2 eV. Each energy had a search for lower electronic states. rev-vdW-DF2's also tested for a magnet, and the other methods have spin only where it found one. In a bond or a structure the slab's atoms are marked (s) and the layer's (l), and z is from the slab's highest atom under the layer alone. Atoms count as bonded within 1.22 times the sum of their covalent radii plus 0.1 Å, and hollows of different stacking aren't told apart. Wavenumbers are with the slab held still, so by the reduced mass the stretch of a bond to one of its atoms is too low, by up to about half where that atom is much the lighter. The layer is held still too, so the stretch of a heavy atom's bond to one of its light atoms can be several times too low. The layer's copies are spectators, and whatever the equation names is added to them. Every structure has that same count, which stay whole on the slab but are arranged anew, and its energy is taken against the layer alone, as its own search arranged it, which needn't be the lowest way. What is added can squeeze the spectators into the rest of a small cell, which can cost more than on a wide face at this coverage. Only a metal atom that is added, bare or in a complex, may bond to spectators, and not if one of its ligands is their like. Any other bond to one counts as another species, and so as another step. Whether such a layer would form, or last at a process's temperature, isn't tested here.", "the_layer_alone_in_rev-vdW-DF2": {"copies_by_their_bonds": {"O to 3 Rh": 10}}, "known_errors": ["Against 9 binding energies of H, O and small molecules on Ru, Rh and Ir, derived from measurements, the mean absolute error was 0.33 eV (29% of the mean size) in rev-vdW-DF2, 0.49 (43%) in r²SCAN+rVV10, 0.33 (29%) in optB88-vdW and 0.29 (25%) in RPBE. In rev-vdW-DF2, all of them were too strong. RPBE's error is mostly that of NH₃ and two alkanes, which it binds too weakly or not at all. In rev-vdW-DF2, 7 differences between them of over 0.2 eV (0.61 on average) were 25% off, and 100% had the right sign. So rev-vdW-DF2 missed our pass mark (0.2 eV and 25%, with differences under 50% off and 85% right in sign). Trends between faces are barely tested. No measured case had a halogen, a precursor or a large ligand, or was on Mo or a compound.", "That check is of clean faces. Among spectators only two values were checked, water's binding among O on Ru and CO's barrier to burning among O on Rh (with 0.44 of a layer, against the measured 0.5), and the mean absolute error was 0.18 eV (20% of the mean size) in rev-vdW-DF2, 0.33 (37%) in r²SCAN+rVV10, 0.18 (21%) in optB88-vdW and 0.27 (30%) in RPBE. These are too few for a pass.", "A lower arrangement may exist. A fragment that is no step's reactant has seldom had such a start.", "Of 161 random states and tops on covered faces, a search twice as long from another seed found one lower by over 0.1 eV for 29 (18%), by 1.12 eV at most, and only a higher one for 25. It found one for 1 of the 2 that had none.", "In 14 random cases with no spin in the narrower cells, VASP's r²SCAN+rVV10 gave the saddles' heights over their two ends within 0.008 eV of this program's on average (1.0% of their mean size), and 0.04 eV at worst."], "search": "The learned potential PET-MAD relaxed 72 starts, and then 32 changes to the lowest. Some were set aside, as it bonded to a spectator (3 starts). Another learned potential relaxed the lowest again. DFT relaxed 4 of the proposed structures.", "reaction": "4 CH4(g) + 2 NH3(g) → CNC(CH3)NC* + 9.5 H2(g)", "its_energy_eV": {"covered": {"rev-vdW-DF2": 6.4, "r²SCAN+rVV10": 6.99, "optB88-vdW": 6.43, "RPBE": 8.27, "range": "1.87 eV, 27% of their mean size (0.59 eV without RPBE)", "signs": "agree"}, "clean": {"rev-vdW-DF2": 4.63, "r²SCAN+rVV10": 5.27, "optB88-vdW": 4.63, "RPBE": 6.29}}, "rise_from_the_clean_face_eV": {"rev-vdW-DF2": 1.77, "r²SCAN+rVV10": 1.73, "optB88-vdW": 1.8, "RPBE": 1.98, "range": "0.25 eV, 14% of their mean size (0.07 eV without RPBE)", "signs": "agree"}, "in_rev-vdW-DF2": {"bonded": "C to 3 Rh (×2)", "bonded_on_the_clean_face": "C to 3 Rh (×2)", "bonds_to_the_slab_Å": {"C1–Rh(s)": [2.0, 2.07, 2.08], "C9–Rh(s)": [2.0, 2.07, 2.08]}, "own_bonds_Å": {"C1–N2": 1.28, "N2–C3": 1.34, "C3–C4": 1.49, "C4–H5": 1.1, "C4–H6": 1.1, "C4–H7": 1.1, "C3–N8": 1.34, "N8–C9": 1.28}, "bader_charge_e": -0.34, "bader_charges_e": {"C1": 0.41, "N2": -1.2, "C3": 1.05, "C4": 0.04, "H5": 0.05, "H6": 0.05, "H7": 0.05, "N8": -1.2, "C9": 0.41}, "work_function_eV": {"the_layer_alone": 6.58, "with_it": 5.63}, "wavenumbers_cm-1": "44 59 140 176 194 255 302 389 407 433 480 585 588 675 859 986 1004 1258 1322 1348 1371 1426 1428 1572 2946 3021 3070", "to_the_nearest_spectators_Å": ["C9–O(l) 3.07", "C1–O(l) 3.08", "C9–O(l) 3.08"], "structure_Å": "C1 0.00 0.00 1.25; N2 -0.11 0.10 2.52; C3 -0.72 1.10 3.17; C4 -0.78 1.07 4.66; H5 -1.67 0.50 4.96; H6 -0.87 2.08 5.06; H7 0.10 0.56 5.06; N8 -1.30 2.12 2.52; C9 -1.33 2.27 1.24; Rh(s) -0.04 1.49 -0.19; Rh(s) 1.27 -0.80 -0.08; Rh(s) -1.32 -0.82 -0.13; Rh(s) -1.36 3.77 -0.08; Rh(s) -2.68 1.53 -0.13; O(l) -3.97 0.71 1.14; O(l) 2.65 -1.56 1.12; O(l) -1.34 5.35 1.12"}, "run_times": ["a search for a fragment's layers with the learned potential PET-MAD (84 atoms): 712 s on 16 vCPUs (AMD EPYC).", "anneals by molecular dynamics, and relaxations with a learned potential, and not DFT (74 atoms): 93 s on one shared H100.", "relaxations with a learned potential, and not DFT, 2 runs (74 to 83 atoms): 2 s each on one shared H100.", "rev-vdW-DF2 relaxation of a slab in our DFT code, 9 runs (74 to 83 atoms): 32 to 177 s each on 16 vCPUs (AMD EPYC, Intel Xeon).", "rev-vdW-DF2 single point on a slab in our DFT code, with a search for lower electronic states, 4 runs (74 to 83 atoms): 20 to 977 s each on 16 vCPUs (AMD EPYC, Intel Xeon).", "a search for a fragment's poses with the learned potential PET-MAD (73 atoms): 440 s on 16 vCPUs (AMD EPYC).", "a search for a fragment's poses among spectators with the learned potential PET-MAD (83 atoms): 302 s on 16 vCPUs (AMD EPYC).", "r²SCAN+rVV10 single point on a slab in our DFT code, with a search for lower electronic states, 2 runs (74 to 83 atoms): 158 to 240 s each on 16 vCPUs (AMD EPYC, Intel Xeon).", "optB88-vdW single point on a slab in our DFT code, with a search for lower electronic states, 2 runs (74 to 83 atoms): 47 to 131 s each on 16 vCPUs (AMD EPYC, Intel Xeon).", "RPBE single point on a slab in our DFT code, with a search for lower electronic states, 2 runs (74 to 83 atoms): 31 to 121 s each on 16 vCPUs (AMD EPYC, Intel Xeon).", "rev-vdW-DF2 force constants of an adsorbate by finite differences in our DFT code, 2 runs (83 atoms): 398 to 1,610 s each on 16 vCPUs (AMD EPYC, Intel Xeon)."]}